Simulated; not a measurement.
{"formula": "Y5PTe5", "space_group": "C2/m", "property": "electric field gradients and quadrupole couplings", "method": {"name": "r²SCAN+rVV10", "program": "dft", "known_error": "In our tests on 74 crystals, 83 quadrupole couplings of various elements lay typically 10% from the measured ones, and within 25% four times in five, though small ones can be far off."}, "notes": ["The gradients are for atoms at rest. Vzz is the tensor's principal value of largest size. A site's number counts its element's sites in the structure's order.", "Spin–orbit coupling is left out, which can move the gradients at and beside Te. In our tests it moved some heavy elements' by next to nothing, and Bi's in Bi₂Se₃ by over half."], "caution": "Some of these results are doubtful; see the notes after them.", "values": {"sites": {"Y1": {"Vzz_1e21_V_per_m2": 0.58, "asymmetry": 0.96}, "Y2": {"Vzz_1e21_V_per_m2": 2.63, "asymmetry": 0.49}, "Y3": {"Vzz_1e21_V_per_m2": -1.5, "asymmetry": 0.75}, "P": {"Vzz_1e21_V_per_m2": 2.56, "asymmetry": 0.21, "Vzz_axis": "along b (towards a neighbouring Y)"}, "Te1": {"Vzz_1e21_V_per_m2": -8.36, "asymmetry": 0.56}, "Te2": {"Vzz_1e21_V_per_m2": -2.97, "asymmetry": 0.08}, "Te3": {"Vzz_1e21_V_per_m2": 2.78, "asymmetry": 0.53}}}, "structure": {"cell": {"a": 13.502, "b": 6.052, "c": 8.5, "beta": 108.79}, "sites": [["Y", "2a", 0, 0, 0], ["Y", "4i", 0.3449, 0, 0.1562], ["Y", "4i", 0.3465, 0, 0.6872], ["P", "2b", 0, 0.5, 0], ["Te", "2d", 0, 0.5, 0.5], ["Te", "4i", 0.1627, 0, 0.8221], ["Te", "4i", 0.1714, 0, 0.3367]], "relaxed_in": "r²SCAN+rVV10", "starting_structure": "a calculated one from the Alexandria database"}, "ground_state": {"method": "r²SCAN+rVV10", "program": "dft", "energy_above_hull_meV_per_atom": 30, "magnetic_order": "none"}, "notes_on_the_results": {"notes": ["By Löwdin's projections, P's p orbital along the axis of Vzz holds 1.34 electrons, and the two across it 1.38 each on average. These counts move charge from anions to cations, so they compare only between sites with like neighbours, and to about 0.03 electron. In our tests an imbalance of under 0.2 electron followed the gradient poorly.", "At Y1, Y2, Y3, Te1, Te2 and Te3, a coarser mesh of k-points may change the gradient by up to a quarter, or by 0.04 × 10²¹ V/m² where it is small.", "Where the asymmetry is near 1, Vzz's sign and axis say little."]}, "run_times": {"this_property": ["r²SCAN+rVV10 single point with electric field gradients, 2 runs (11 atoms): 10 s (288 k-points) and 36 s (576 k-points) on 16 vCPUs.", "r²SCAN+rVV10 single point (11 atoms, 288 k-points): 18 s on 16 vCPUs (AMD EPYC).", "Together these used 17 vCPU-minutes."]}}